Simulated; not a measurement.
{"formula": "SmMn4Al8", "space_group": "I4/mmm", "property": "plasma frequency and Fermi velocity", "method": {"name": "r²SCAN", "program": "Our DFT code and BoltzTraP2 26.3.1", "known_error": "In our tests on 28 metals, its plasma frequencies missed the measured ones by 13% in the median and were mostly too high, most of all in the magnets Fe and FeSn, at 1.7 and 2.6 times the measured."}, "notes": ["BoltzTraP2 interpolated the bands from 900 irreducible k-points. The sums over the Fermi surface are at 300 K, without spin–orbit coupling. The plasma frequency is Drude's, unscreened. All electrons are taken to have one mean free path λ, which isn't calculated. Correlations that make electrons heavier are left out.", "These are the figures of the magnetic order that is given, and can change much with that order.", "The remaining notes are on the crystal's structure and ground state.", "Sm is calculated as trivalent, with its 4f electrons held in the core, so their moment and levels are left out. Its PAW file is pslibrary's, regenerated with an added f projector that was set by agreement with VASP.", "A non-collinear magnetic order, of which none was calculated, may be lower.", "r²SCAN can give a metal moments that are too large, or that the real one lacks, and can choose the wrong order."], "caution": "The crystal's structure or ground state is in some doubt; see the notes after the results.", "structure": {"cell": {"a": 8.939, "c": 5.104}, "sites": [["Sm", "2a", 0, 0, 0], ["Mn", "8f", 0.25, 0.25, 0.25], ["Al", "8i", 0.3434, 0, 0], ["Al", "8j", 0.2774, 0.5, 0]], "relaxed_in": "r²SCAN", "starting_structure": "a calculated one from the Materials Project"}, "values": {"plasma_frequency_eV": 2.57, "rms_fermi_velocity_1e5_m_per_s": 3.57, "resistivity_times_mean_free_path_1e-16_ohm_m2": 28.1, "lowest_plasma_frequency_eV": 2.36, "highest_plasma_frequency_eV": 2.94, "resistivity_times_mean_free_path_along_best_axis_1e-16_ohm_m2": 21.5, "resistivity_times_mean_free_path_along_worst_axis_1e-16_ohm_m2": 33.1}, "ground_state": {"method": "r²SCAN", "program": "our DFT code", "energy_above_hull_meV_per_atom": 0, "magnetic_order_without_4f_moments": "antiferromagnetic"}, "notes_on_the_results": {"notes": ["The plasma frequency is 2.36 eV in the ab plane and 2.94 along c, with a root mean square of 2.57. On their own k-mesh, these sums have 0.31 states per eV and atom at the Fermi level.", "The resistivity times λ is 33.1 × 10⁻¹⁶ Ω m² in the ab plane and 21.5 along c, with a harmonic mean of 28.1.", "The remaining notes are on the crystal's structure and ground state.", "Against the structure on which the magnetic orders were first compared, the lowest one's relaxation strains the crystal by up to 2.1%."]}, "run_times": {"this_property": ["Our DFT code, r²SCAN single point with band energies, 11 runs (26 atoms, 250 k-points, spin-polarised): from 29 s (bands at 64 k-points) to 90 s (bands at 371 k-points) on 16 vCPUs (AMD EPYC), summing to 12 min.", "BoltzTraP2, band interpolation and Boltzmann transport, 5 runs (26 atoms, 22 bands): from 3 s (30 irreducible k-points) to 17 s (900 irreducible k-points) on 4 vCPUs (AMD EPYC), summing to 37 s.", "Together these used 3.1 vCPU-hours."]}}